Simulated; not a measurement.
{"series": "Scattering at ScAl(110), with adsorbed oxygen", "what_changes": "its amount", "about": "These values are gathered from the members' own records, and the series may have further members that aren't given here. A pair of members is compared in the methods that have both. The methods disagree on it if two put it in opposite orders, each by more than any stated margin, and it's otherwise too close to tell if one is within that margin. Signs are counted likewise. A percentage is null where the mean size is within the margin. Agreement between methods doesn't show that they're right.", "quantities": [{"quantity": "drift_lost", "methods_and_checks": ["Plane-wave PAW DFT in the DFT code gave the probabilities with which the face reflects each Bloch state at the Fermi level of a half-infinite crystal into each other one. Boltzmann's equation then gave what that costs a current along the face, with the crystal's own band velocities and one mean free path for all states. Nothing is fitted. Structures were relaxed in r²SCAN (with rVV10 under a sheet), in cells about 1 nm wide, but for steps and ordered layers. A learned potential first relaxed any defects and roughness, and annealed or melted any cover that was laid at random, which may have ordered. All methods share those structures. Faces and their endings were chosen by their geometry, and not by their energies. drift_lost is 0 for a face that keeps every electron's velocity along it, and 1 for a diffuse one, and it passes 1 where electrons are turned back. One minus it is the specularity that gives a thick film the same resistivity under Fuchs' boundary condition on this crystal's own Fermi surface. That isn't the one that the free-electron formula would fit, nor the share that keeps its wavevector. The added resistivity times the thickness is for one such face on a film that is much thicker than the mean free path, and doesn't depend on that path. Both are means over the current's directions in the face, unless one is named. A point defect's cross-section is the rise in drift_lost over the flat bare face's, times the area for each defect. The atoms are frozen. Left out are roughness on scales beyond the cell, any conduction by surface states or by a covering layer itself, collisions while an electron lingers at the face, and a thin film's own quantised bands. This method missed its lab check. The main method differed from 14 measured rises in resistivity of thin single-crystal films, of 6 elemental metals, by a factor of 1.8 on average (all too low), with a guessed roughness or cover and the other face diffuse. In the one magnet it was over fourfold too low. It differed from 12 measured effects of covering or roughening a face by a factor of 2.0 on average, and on differences between one metal's covers did hardly better than predicting none. Nearly all of those measurements are from one laboratory. No compound has a firm check. Earlier calculations of scattering at faces missed too. For adsorbates in eight small cells, a cutoff of 570 eV, a thicker slab and a denser self-consistent mesh each moved drift_lost by at most 1.5%, four times the summed k-points by at most 3% (but one bare face's by 7%), and a deeper and finer relaxation by at most 6%. Cells 1.5 times as wide moved it by at most 3% for four rough faces and by +13% for an oxidised one, and raised four lone adsorbates' cross-sections by 0 to 23%. A smearing of 0.2 eV can itself change a face's reflections. Quantum wave packets, in tight-binding models fitted to DFT, were run on wide unrelaxed films 4 to 10 nm thick, with a lifetime of 15 fs. Their rise over the bulk's resistivity was the following multiple of this model's for the same finite film: 1.07 to 1.4 for rough Cu(111) and Cu(100), 1.4 to 1.6 for rough Rh(111), 1.6 to 2.4 for rough Mo(100), 0.8 to 0.9 for flat Cu(111), 1.2 to 1.3 for flat Rh(111), and 1.6 to 1.9 for flat Mo(100). On flat Cu(100) they gave a rise of 2 to 4%, where this model gives under 0.5%."], "members": [{"member": "flat and bare", "note": "In this cell the flat bare face is reconstructed, with its outermost atoms 0.30 Å rms off the crystal's period. It may differ in another cell or when warm.", "r²SCAN": 0.042, "PBEsol": 0.045, "LAK": 0.039}, {"member": "one adsorbed O in the cell", "note": "It has one in each 129 Å². In this cell the flat bare face is reconstructed, with its outermost atoms 0.30 Å rms off the crystal's period. It may differ in another cell or when warm.", "r²SCAN": 0.226, "PBEsol": 0.23, "LAK": 0.216}, {"member": "about 8 O atoms on each nm², laid at random and annealed", "note": "In this cell the flat bare face is reconstructed, with its outermost atoms 0.30 Å rms off the crystal's period. It may differ in another cell or when warm.", "r²SCAN": 0.544, "PBEsol": 0.57, "LAK": 0.538}, {"member": "about 16 O atoms on each nm², laid at random and annealed", "note": "In this cell the flat bare face is reconstructed, with its outermost atoms 0.30 Å rms off the crystal's period. It may differ in another cell or when warm. Its two samples' drift_lost differs by 0.12.", "r²SCAN": 0.456, "PBEsol": 0.473, "LAK": 0.44}], "agreement": {"margin": 0.02, "all methods": {"on_each_member's_sign": {"agree": 4, "disagree": 0}, "on_each_pair's_order": {"agree": 6, "disagree": 0}}, "PBEsol against r²SCAN": {"on_each_member's_sign": {"agree": 4, "disagree": 0}, "on_each_pair's_order": {"agree": 6, "disagree": 0}, "mean_difference": 0.0125, "mean_absolute_difference_as_percent_of_the_mean_size": 3.9, "mean_absolute_difference_in_changes_between_members_as_percent_of_their_mean_size": 4.7}, "LAK against r²SCAN": {"on_each_member's_sign": {"agree": 4, "disagree": 0}, "on_each_pair's_order": {"agree": 6, "disagree": 0}, "mean_difference": -0.00875, "mean_absolute_difference_as_percent_of_the_mean_size": 2.8, "mean_absolute_difference_in_changes_between_members_as_percent_of_their_mean_size": 2.5}}}]}